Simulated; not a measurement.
{"material": "amorphous Zr₄₂Hf₃₂Si₂₆ oxide", "nominal_atomic_percent": {"Hf": 10.67, "O": 66.67, "Si": 8.67, "Zr": 14.0}, "how_its_cells_were_made": "The learned potential PET-MAD-S 1.6 cooled 6 melts of about 100 atoms (starting temperature 4000 to 4500 K) at 88 to 99 K/ps, with its pressure corrected to DFT's, to 45% of their starting temperature, and then to 300 K in a few ps. VASP, in r²SCAN+rVV10 without spin, then relaxed each glass's atoms and volume at 0 K. Springs kept the hot anions from pairing. So fast a quench leaves more disorder than a real glass has, and the composition may really crystallise or unmix.", "cell": "Number 6 of 6. One cell's values scatter about the glass's.", "atoms_in_the_cell": {"Hf": 10, "O": 64, "Si": 8, "Zr": 14}, "structure": {"method": "A learned potential's quench, last relaxed in r²SCAN+rVV10 by our DFT code.", "cubic_cell_side_angstrom": 10.747, "positions_angstrom": {"Hf": [[4.06, 7.17, 5.96], [3.21, 0.27, 6.01], [0.71, 0.15, 2.87], [1.05, 3.16, 1.2], [6.89, 9.21, 9.94], [0.97, 8.6, 6.33], [6.83, 6.46, 1.59], [0.77, 0.34, 8.58], [4.34, 3.81, 6.07], [3.39, 2.11, 3.15]], "O": [[1.24, 4.62, 7.96], [5.3, 5.18, 9.62], [7.07, 10.13, 3.83], [3.37, 5.35, 5.19], [8.5, 9.1, 5.73], [5.03, 0.23, 7.2], [1.79, 6.64, 3.04], [0.09, 5.05, 1.66], [9.78, 6.87, 3.37], [3.45, 7.61, 0.98], [6.19, 3.25, 6.23], [4.37, 2.8, 1.48], [1.99, 6.67, 9.39], [1.95, 1.44, 1.7], [0.09, 4.88, 4.31], [2.1, 6.86, 6.81], [10.73, 7.3, 0.61], [7.76, 0.77, 6.22], [10.63, 2.24, 2.74], [1.49, 9.39, 9.59], [7.2, 9.38, 7.95], [3.59, 3.44, 7.99], [8.81, 8.54, 9.84], [2.54, 3.78, 10.4], [9.67, 0.54, 4.1], [4.82, 10.4, 4.83], [0.17, 9.11, 4.62], [3.28, 2.18, 5.34], [5.1, 5.58, 6.98], [8.08, 2.04, 2.36], [5.82, 8.02, 5.97], [6.73, 3.21, 0.53], [1.48, 9.49, 1.71], [9.97, 1.56, 7.47], [8.77, 2.89, 4.79], [10.23, 0.37, 10.13], [7.49, 4.8, 3.32], [7.1, 6.73, 8.45], [10.61, 7.06, 7.6], [8.14, 2.68, 8.98], [5.46, 1.44, 3.19], [7.34, 7.71, 2.94], [1.17, 0.03, 6.45], [2.88, 0.52, 8.23], [7.38, 0.14, 0.08], [1.14, 2.38, 8.87], [6.18, 7.76, 0.29], [5.23, 5.24, 1.89], [4.7, 9.83, 2.27], [8.45, 6.58, 5.96], [4.11, 7.36, 3.86], [10.09, 2.91, 0.09], [4.68, 9.83, 9.64], [5.04, 1.69, 9.45], [10.26, 9.51, 7.59], [9.71, 9.77, 2.04], [8.45, 5.79, 0.73], [4.48, 7.47, 8.43], [2.41, 0.24, 3.93], [10.28, 5.27, 9.7], [9.18, 4.18, 6.98], [2.94, 8.97, 5.99], [4.68, 3.73, 3.9], [2.29, 3.85, 2.72]], "Si": [[4.44, 0.4, 8.73], [9.21, 2.02, 3.51], [5.57, 6.23, 8.42], [2.24, 3.58, 8.8], [0.34, 5.94, 3.11], [10.0, 5.89, 0.41], [1.21, 6.27, 8.06], [5.59, 10.58, 3.38]], "Zr": [[4.83, 3.41, 10.41], [3.2, 8.19, 9.87], [8.9, 5.1, 4.82], [9.67, 0.09, 6.13], [7.87, 2.62, 6.9], [3.6, 5.42, 3.18], [8.82, 8.76, 3.62], [8.27, 1.86, 0.15], [10.42, 9.2, 0.17], [10.05, 3.52, 8.71], [6.47, 9.84, 6.04], [8.56, 7.79, 7.56], [6.28, 3.33, 2.56], [3.12, 8.63, 2.57]]}}, "density": {"method": "The volume that VASP's r²SCAN+rVV10 gave after the learned potential's quench.", "known_error": "It was 4% from the measured density (root mean square) in 45 oxide glasses and dense films.", "g_per_cm3": 5.77}, "thermal_conductivity": {"method": "Calculated by the harmonic theory of Allen and Feldman, in r²SCAN+rVV10 without spin, by our plane-wave PAW DFT code. That relaxed the cell's atoms again at its volume, to 0.003 eV/Å, and found its force constants by perturbation theory, at 500 eV and Γ. They were interpolated to 4×4×4 wavevectors, with the long-ranged forces of the Born charges. A mode's diffusivity sums its couplings to the others by the heat flux, and we gave that sum's delta function a Gaussian's standard deviation of 1.2 meV, which is four spacings of the lower half of the modes. The modes have Bose–Einstein statistics, and the structure is frozen at every temperature. Anharmonicity, the long free paths of sound waves, any electrons' heat and a film's interfaces are left out.", "known_error": "It usually reads low, and it failed its check on films. For about 55 bulk oxide glasses at room temperature, it gave a median 0.8 of the measured value, and 0.65 to 1.1 for eight in ten. About a quarter of those were measured as diffusivities, which we multiplied by our own heat capacities. For 19 oxide and nitride films the median was 0.8 too, but that range was 0.5 to 1.6, and it predicted the changes between one laboratory's films no better than assuming none. In–Zn and In–Ga–Zn oxides read 0.45 to 0.75, and no oxide of Hf or Zr could be checked. Other temperatures are nearly unchecked, and the cold values can be much lower still, as Si₃N₄'s was at 100 K.", "at_300_k_w_per_m_k": 0.794, "along_x_y_and_z_at_300_k_w_per_m_k": [0.818, 0.809, 0.754], "by_temperature_w_per_m_k": {"100 K": 0.403, "150 K": 0.554, "200 K": 0.661, "250 K": 0.738, "300 K": 0.794, "400 K": 0.866, "500 K": 0.907, "600 K": 0.933}}, "dielectric_response": {"method": "Perturbation theory in r²SCAN+rVV10 by our DFT code, on a shifted 2×2×2 mesh, with the ions' part from the harmonic modes at Γ. One soft mode can dominate that part in a cell.", "known_error": "These weren't themselves checked against measurements. In 356 oxide cells both constants were a median 2% above those of a method in VASP, whose static constant erred by about 25% against measured oxides. That one was 1.6 to 1.8 times too high for five of nine films with much La or Zr, and only 0.4 to 0.6 of the four highest measured constants, those of Nb₂O₅, SrTa₂O₆, LaLuO₃ and a bismuth borate.", "electronic_dielectric_constant": 3.86, "static_dielectric_constant": 15.6, "mean_born_charges_e": {"Hf": 4.82, "O": -2.3, "Si": 3.64, "Zr": 5.0}}, "run_times": ["r²SCAN+rVV10 relaxation, perturbation theory with a field and Allen–Feldman sums in our DFT code (96 atoms): 427 s on 16 vCPUs (AMD EPYC)."]}